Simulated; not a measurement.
{"formula": "ZrSnO4", "space_group": "Cmmm", "property": "Bader charges", "method": {"name": "r²SCAN, with Bader's analysis of the density", "program": "our DFT code", "known_error": "In our tests on over 100 crystals, our DFT code's and VASP's mean charges of an element differed by 0.01 e in the median, and by about 0.3 e at most, in perchlorates, where our DFT code's match a calculation with all the electrons."}, "notes": ["A Bader charge is not an oxidation state: in a salt it's usually smaller, and in an alloy it also counts how the atoms share the space.", "Our own script averages the atoms' charges, and gives any maximum of the density on a bond between two like atoms of a non-metal or metalloid to those atoms.", "The values leave out spin–orbit coupling.", "The remaining notes are on the crystal's structure and ground state.", "The gap in r²SCAN is typically 20 to 30% too narrow, by our tests."], "caution": "The crystal's structure or ground state is in some doubt; see the notes after the results.", "values": {"mean_charges_e": {"Zr": 2.72, "Sn": 2.61, "O": -1.33}, "mean_basin_volumes_Å3": {"Zr": 10.1, "Sn": 10.1, "O": 13.8}}, "structure": {"cell": {"a": 6.799, "b": 6.866, "c": 3.218}, "sites": [["Zr", "2a", 0, 0, 0], ["Sn", "2c", 0.5, 0, 0.5], ["O", "4h", 0.1965, 0, 0.5], ["O", "4i", 0, 0.3076, 0]], "relaxed_in": "r²SCAN", "starting_structure": "a calculated one from the Alexandria database"}, "ground_state": {"method": "r²SCAN", "program": "our DFT code", "energy_above_hull_meV_per_atom": 41, "magnetic_order": "none"}, "notes_on_the_results": {"notes": ["The remaining notes are on the crystal's structure and ground state.", "Learned potentials relaxed some other structures of this formula and put them higher, and DFT didn't calculate them, so one may still be lower."]}, "run_times": {"this_property": ["Our DFT code, r²SCAN single point with Bader charges (6 atoms, 512 k-points): 7 s on 4 vCPUs (AMD EPYC)."]}}